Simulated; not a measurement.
{"formula": "Ba6RhP2Br3", "space_group": "C2/m", "property": "Bader charges", "method": {"name": "r²SCAN+rVV10, with Bader's analysis of the density", "program": "our DFT code", "known_error": "In our tests on over 100 crystals, our DFT code's and VASP's mean charges of an element differed by 0.01 e in the median, and by about 0.3 e at most, in perchlorates, where our DFT code's match a calculation with all the electrons."}, "notes": ["A Bader charge is not an oxidation state: in a salt it's usually smaller, and in an alloy it also counts how the atoms share the space.", "Our own script averages the atoms' charges, and gives any maximum of the density on a bond between two like atoms of a non-metal or metalloid to those atoms.", "The remaining notes are on the crystal's structure and ground state.", "In our tests on compounds of Rh, Ir, Pd, Pt or Au with oxygen or a halogen, the gap in r²SCAN+rVV10 was typically 30 to 50% narrower than HSE06's, which may itself be too wide."], "structure": {"cell": {"a": 7.972, "b": 13.808, "c": 8.254, "beta": 108.79}, "sites": [["Ba", "4i", 0.254, 0, 0.7888], ["Ba", "8j", 0.2328, 0.1623, 0.2115], ["Rh", "2a", 0, 0, 0], ["P", "4g", 0, 0.3334, 0], ["Br", "2d", 0, 0.5, 0.5], ["Br", "4h", 0, 0.1684, 0.5]], "relaxed_in": "r²SCAN+rVV10", "starting_structure": "a calculated one from the Alexandria database"}, "values": {"mean_charges_e": {"Ba": 1.31, "Rh": -1.58, "P": -1.86, "Br": -0.85}, "mean_basin_volumes_Å3": {"Ba": 29.6, "Rh": 38.6, "P": 42.1, "Br": 43.2}}, "ground_state": {"method": "r²SCAN+rVV10", "program": "our DFT code", "energy_above_hull_meV_per_atom": 0, "magnetic_order": "none"}, "run_times": {"this_property": ["Our DFT code, r²SCAN+rVV10 single point with Bader charges (12 atoms, 100 k-points): 8 s on 16 vCPUs (AMD EPYC)."]}}